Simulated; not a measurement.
{"formula": "LaS2", "space_group": "Pnma", "property": "point defect", "of": {"defect": "La vacancy"}, "method": {"name": "r²SCAN supercell at one k-point, searched from several starting structures in PBEsol, corrected for its size, and set against HSE06's band edges", "program": "VASP 6.6.1, with our DFT code for the band edges and the permittivity, and pydefect 0.10.1 for the correction", "known_error": "This sort of defect wasn't checked systematically, but donors' levels deeper than 0.1 eV were 0.4 eV from measured ones on average, and anion vacancies' 0.6 eV, and localised holes were up to 0.8 eV too deep; formation energies were 0.5 eV off for Schottky and Frenkel pairs, nearly all in halides, and a like calculation of neutral oxygen vacancies was 0.8 eV off."}, "notes": ["Charges from +3 to −3 were calculated, in a supercell of 96 atoms whose images lie 11.7 Å apart. There, at one mean-value k-point, away from Γ, VASP relaxed 19 defect structures with PBEsol, and then, with r²SCAN, the best at each charge that the defect held. A relaxation stops, often at its first step in the second functional, once it is predicted to gain under 4 meV more in the first or 8 meV in the second, and that gain is counted. One that runs out of steps may have up to 50 meV left. The size correction (after Kumagai and Oba) uses a static permittivity of 16.3 to 19.6 by axis.", "Only the nearest neighbours are listed, so longer bonds may be left out."], "caution": "Some of these results are doubtful; see the notes after them.", "structure": {"cell": {"a": 8.185, "b": 16.42, "c": 4.165}, "sites": [["La", "8d", 0.1301, 0.1116, 0.2161], ["S", "4c", 0.0995, 0.25, 0.6591], ["S", "4c", 0.3939, 0.25, 0.1432], ["S", "8d", 0.1255, 0.5672, 0.2378]], "relaxed_in": "r²SCAN", "starting_structure": "a calculated one from the Materials Project"}, "values": {"host_band_gap_eV": 1.3, "stable_charges": [-1, -2, -3], "further_charges_may_be_stable": true, "transition_levels": [{"charges": "-1/-2", "above_valence_band_eV": null, "below_conduction_band_eV": null}, {"charges": "-2/-3", "above_valence_band_eV": 0.72, "below_conduction_band_eV": 0.58, "kind": "hole localised at the defect"}], "formation_energy_with_fermi_level_at_valence_band_top_eV": {"-1": null, "-2": 3.14, "-3": 3.87}, "formation_energy_with_fermi_level_in_mid_gap_eV": 1.84, "growth_for_these_energies": {"favours_the_defect": "most", "chemical_potentials_from_elements_at_0_K_eV": {"La": -6.45}, "in_equilibrium_with": ["elemental S"]}, "opposite_growth": {"chemical_potentials_from_elements_at_0_K_eV": {"La": -5.84}, "in_equilibrium_with": ["solid La₁₀S₁₉ from the Materials Project"], "adds_to_formation_energy_eV": 0.61}, "unpaired_electrons": {"-2": 1, "-3": 0}}, "ground_state": {"method": "r²SCAN", "program": "our DFT code", "energy_above_hull_meV_per_atom": 0, "magnetic_order": "none"}, "notes_on_the_results": {"notes": ["Aligned by the mean electrostatic potential, HSE06's valence-band top lies 0.34 eV below r²SCAN's, and its conduction-band bottom 0.03 eV above r²SCAN's, whose gap is 0.93 eV with the supercell's settings. Unless it is said below, a deep level stays put while those edges move, so its depth changes by that edge's shift.", "The level (−1/−2) isn't given: a further hole may well be held like the one before it, but this method can't show how deeply. At the level (−2/−3) the hole is localised on a bonded pair of S that were 2.09 Å apart. Its energy is taken from the orbital that it empties, in the distorted cell with that orbital filled, since r²SCAN would spread it out, and moves with the valence-band top from r²SCAN to HSE06. In our tests holes that spread this far over their neighbours came out 0.2 to 0.3 eV too deep in a cell of the usual size. It isn't known whether the defect can turn positive.", "At a charge of −3, its 9 nearest S (at first 2.91 to 3.26 Å away) move by up to 0.2 Å outwards. At a charge of −2 the defect has the localised hole. It is shared by two S that were already bonded, and hold 29% of its orbital each. Their bond shortens from 2.09 to 2.01 Å. The first S's 3 bonds to La, of 2.97 to 3.06 Å, lengthen by between 0.04 and 0.16 Å.", "At a charge of +1 it or the atoms near it can rearrange, but the best such structure that was found misses being stable by 0.36 eV where it comes nearest: one S atom nearby moves 1.1 Å towards the site, and then has 1 S at 2.10 Å, while one other S atom moves 0.7 Å, and 4 atoms have between them formed 2 S–S bonds of 2.11 Å.", "The following capture's numbers are only for information, and aren't settled, since the carrier is loosely trapped, and in GaN such a one's emission came out 0.8 eV too low. At a charge of −2 the defect can capture an electron from the conduction-band bottom, which frees 0.58 eV. The atoms then move, by 2.8 amu^½ Å in mass-weighted distance, and give 0.42 eV to phonons, so the emission peaks at 0.16 eV. Of that relaxation, 0.14 eV is the correction for the cell's size, mostly for the ions' polarisation beyond it. The motion and its forces are only those within the cell. By the forces that set off that motion, the phonons' mean energy is 34 meV, and so the Huang–Rhys factor is 12. That makes the band 0.28 eV wide at half its height in the cold, and 0.37 eV at 300 K. The two states' parabolas cross 0.02 eV up, which is the classical barrier to capture without light. Any error in HSE06's gap passes into these energies.", "Much of the conduction-band bottom lies on La, whose 4f levels r²SCAN misplaces, so the defect's levels are less sure than usual.", "These further numbers aren't settled. By r²SCAN's own states, at +1, 0, −1, −2 and −3, without the trapped one, (−1/−2) lies 0.05 eV inside the valence band, (0/−2) lies 0.05 eV above the valence-band top and the metastable (0/−1) lies 0.14 eV above the valence-band top. A carrier in a wide orbital is counted from its band edge there, and moves with it from r²SCAN to HSE06. The energy of so spread a hole depends on the cell. At its one k-point, the perfect crystal's highest filled level lies 0.33 eV below the valence-band top.", "Two or more of the vacancy's holes can bond the anions around it in many ways, and the search began from few of those. In our tests on cations' vacancies a wider one lowered some states by over 1 eV, and changed the stable charges of 25 of 38, mostly by adding a positive one low in the gap. So at the charges that hold that many holes the energy may be too high, and a stable charge or a level may be missing or wrong. The charge +1 would be stable if its energy weren't taken to move with the valence-band top from r²SCAN to HSE06. In our runs HSE06 gave about two thirds of such defects a positive charge, so any level near that band may be wrong, and +1 may be stable. Whether a charge more positive than −1 is stable isn't known, since that turns on an energy that this method can't give.", "These numbers aren't settled, and are only for information. With the Fermi level at the valence-band top, the formation energy came out at 3.35 eV at a charge of +1, 2.99 eV or less at 0 and 3.02 eV or less at −1. A bound isn't a run's energy, but that of the next charge with a weakly bound carrier added.", "With the Fermi level less than 0.02 eV below the conduction-band bottom its energy is below zero, so it would form until it had pushed the Fermi level back.", "The remaining notes are on the crystal's structure and ground state.", "The crystal's relaxation began in space group Pna2_1 with 24 atoms in the primitive cell, and ended within 0.03 Å of the higher symmetry of space group Pnma.", "At its size, the gap in r²SCAN is typically 20 to 40% too narrow, by our tests, and can be under half the real one."]}, "run_times": {"this_property": ["Our DFT code, r²SCAN single point (24 atoms, 16 k-points): 20 s on 4 vCPUs (AMD EPYC).", "Our DFT code, HSE06 single point with band energies (24 atoms, 30 k-points, bands at 1 k-point): 3.4 min on 32 vCPUs (AMD EPYC).", "Our DFT code, r²SCAN single point with band energies (24 atoms, 32 k-points, bands at 4 k-points): 36 s on 4 vCPUs (AMD EPYC).", "Our DFT code, r²SCAN DFPT Γ-point phonons, permittivity and Born charges with their ground state (24 atoms, 40 k-points, further k-points of its own for the field's response): 2.6 min on 16 vCPUs (AMD EPYC).", "pydefect, finite-size charge corrections, 33 runs: 2 to 10 s each on 4 vCPUs, summing to 2.5 min.", "Its runs, timed or not, include those on the perfect crystal, and any on an element, but not those behind its hull of competing phases."]}}